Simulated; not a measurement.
{"formula": "ScHfN2", "space_group": "R-3m", "property": "surface energy and work function", "of": {"face": "(1 0 -1 1)", "terminations": ["Sc, with N at 0.68 Å beneath it as cut", "N, with Hf at 0.68 Å beneath it as cut"]}, "method": {"name": "r²SCAN on a slab", "program": "dft", "known_error": "In our r²SCAN tests, work functions were 0.2 eV too low on average and up to 0.7 (37 faces of 16 crystals), and five elements' mean surface energies within 21% of measurement; compounds' are untested."}, "notes": ["The surface stress is rough: in our test on one face of a metal, it went from 0.8 to 1.9 N/m with the mesh and the thickness.", "The slab's two sides differ, so its energy and stress are their means, and any pair of numbers is in the order of the terminations.", "The slab is bare and stoichiometric. A learned potential (PET-OMat) chose its cut and starting positions, from which r²SCAN relaxed it, with its middle held. A reconstruction may have been missed, and no other thickness was tried.", "The values leave out spin–orbit coupling."], "structure": {"cell": {"a": 3.188, "c": 15.632}, "sites": [["Sc", "3a", 0, 0, 0], ["Hf", "3b", 0, 0, 0.5], ["N", "6c", 0, 0, 0.2484]], "relaxed_in": "r²SCAN", "starting_structure": "a calculated one, made by putting other elements into a structure from the Materials Project or the Crystallography Open Database and relaxing it with the learned potential PET-OMat", "slab": {"atoms": 24, "thickness_A": 16.3, "surface_cell": {"a": 3.19, "b": 5.53, "gamma": 106.8}}}, "values": {"mean_surface_energy_J_per_m2": 2.53, "work_function_eV": [2.99, 3.9], "mean_tensile_surface_stress_averaged_over_directions_N_per_m": 0.2, "outer_atoms_move_out_from_slab_middle_A": [{"Sc": -0.13}, {"N": -0.22}]}, "ground_state": {"method": "r²SCAN", "program": "dft", "energy_above_hull_meV_per_atom": 0, "magnetic_order": "none"}, "notes_on_the_results": {"notes": ["The cut breaks 17.8 Sc–Hf (3.19 Å), 17.8 Sc–N (2.27 Å), 11.9 Hf–Hf (3.19 Å), 11.9 Hf–N (2.24 Å) and 11.9 Sc–Sc (3.19 Å) bonds per nm², for the two new faces together.", "Another cut of this face gives 2.57 J/m²."]}, "run_times": {"this_property": ["The learned potential PET-OMat, first guess at the structure, which DFT may not use (4 atoms): 9 s on 4 vCPUs (AMD EPYC).", "The learned potential PET-OMat, screening and relaxations of candidate slabs, 3 runs (at most 112 atoms): from 22 s (1 face) to 98 s (13 faces) on 16 vCPUs, summing to 2.5 min.", "r²SCAN relaxation in a fixed cell (28 atoms, 72 k-points, cell with vacuum, 6 steps): 2.1 min on 4 vCPUs (Intel Xeon Platinum 8124M).", "r²SCAN single point, 2 runs: 34 s (4 atoms, 4,437 k-points) and 3.4 min (28 atoms, 153 k-points, cell with vacuum) on 4 vCPUs (Intel Xeon).", "r²SCAN relaxation in a fixed cell, 3 runs (cell with vacuum): from 28 s (24 atoms, 84 k-points, 5 steps) to 86 s (48 atoms, 42 k-points, 6 steps) on 16 vCPUs (AMD EPYC), summing to 3.0 min.", "r²SCAN single point, 5 runs: from 18 s (8 atoms, 2,160 k-points) to 1.9 min (48 atoms, 90 k-points, cell with vacuum) on 16 vCPUs (AMD EPYC), summing to 4.3 min.", "r²SCAN single point (4 atoms, 4,080 k-points): 57 s on 4 vCPUs (AMD EPYC).", "Together these used 3.1 vCPU-hours.", "These runs were for 4 cuts of its faces together."]}}